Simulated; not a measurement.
{"property": "binding energies and charge levels of a defect pair", "host": "zinc-blende AlAs", "formula": "AlAs", "space_group": "F-43m", "defect": "O on a site of As next to a vacancy of As", "symbol": "O_As–v_As", "method": "The defects' values and the gaps are calculated by DFT, and not measured. The main ones are the hybrid HSE06's, with r²SCAN's beside them where those were obtained. The program is the DFT code, a plane-wave PAW code, at 420 eV, with one mean-value k-point in each supercell. In every functional the cell is held at r²SCAN's lattice, and the host's sites and the distances between them are r²SCAN's. At each charge r²SCAN relaxed many starts in the small cell (sites, bonds made or broken, spins and random moves), and the best of those in the main cell. HSE06 then relaxed the best few at the charges that might be stable, with further starts where a carrier might settle on one atom. In the main cell the lowest states' energies add r²SCAN's change from that k-point to a 2×2×2 mesh. Charged cells have Kumagai and Oba's correction (Phys. Rev. B 89, 195205), by our own code, with the static permittivity. Band edges are the perfect crystal's in the same functional, a hybrid's from a coarse mesh plus r²SCAN's change to a fine one, and they aren't shifted to the measured gap. As a check of the size, r²SCAN's lowest structures were relaxed again in the large cell. There is no spin–orbit coupling, dispersion term or vibrational energy. Each run's spin is collinear and fixed. Open shells with no net spin were tried only on dangling bonds in a covalent crystal, or where some moments had turned over by themselves. Holes on separate anions were mostly tried only with parallel spins, so their net spin is undecided.", "known_error": "Against 60 measured levels of pairs, most of them in Si and none a deep one in an oxide, this method's HSE06 missed by 0.09 eV on average and by at most 0.42, so close levels or spins may be in the wrong order, and 14 of the 60 came out metastable or at or beyond a band's edge. Against 18 measured binding energies HSE06 missed by 0.21 eV on average and by at most 0.74, nearly always binding too strongly. Other functionals' values weren't checked against measurements. Levels in wide-gap oxides and nitrides are probably less sure, since they move with the share of exact exchange. The large cell moved about 95% of r²SCAN's levels and bindings by 0.09 eV or less, though it tends to move a layered host's further. Searching 61 defects again, with three times the random moves, found a lower state in HSE06 for 5 of them, by 0.2 to 0.5 eV, and at 7 of 183 stable charges.", "definitions": "The two parts are nearest neighbours of their kinds of site, and an interstitial lies beside its partner or on an atom beside it. A binding energy is the separate parts' energy less the pair's, so it's positive where they attract. At a fixed charge the parts share it in the cheapest way that their counted states allow, which may leave a hole (h⁺) or an electron (e⁻) to the crystal. At a given Fermi level each has its own stable charge, and electrons come and go at that level. A neutral defect is the lowest of its neutral state and its charged ones with their carriers given to the crystal, at the band's edge or self-trapped. Each charge has the lowest sites, shape and spin that were found for it, so a level may join states on unlike sites. Levels are thermodynamic. Stable charges, structures and unlabelled values are HSE06's. A level at or just beyond an edge is of a localised state, and may lie inside the real gap, above all where HSE06's is too narrow. Another functional's values are for the same charges, from its own valence band, and may lie outside its own gap. They're left out where no such state was obtained in it, or its lowest isn't counted. A state isn't counted if a carrier has over 30% of its weight spread on the far half of the atoms, so shallow, hydrogen-like levels are missing, and such a donor or acceptor shows as charged across the gap. Nor is one in which the host breaks down at an extreme charge, by joining its anions with more holes than the parts bring or by further atoms leaving their sites, though most that have a milder charge's shape do count, as do most pairs with v_O at +2. Such states weren't searched in full. A state's energy is its cell's less the perfect cell's, with its electrons exchanged at the valence band's top and no reservoir for its atoms. Its nearest atoms are in Å from its middle. An atom's moment is the spin in its share of the cell, which can be a neighbour's dangling bond's. A small v is a vacancy.", "notes_with_values_in_HSE06_unless_they_name_another_method": ["Some of these results are doubtful; see the notes after them."], "band_gap_eV": {"HSE06": 2.09, "r2SCAN": 1.82}, "binding_energies": {"at_fixed_charge": [{"reaction": "O_As(+1) + v_As(+1) → O_As–v_As(+2)", "binding_eV": {"HSE06": 0.31, "r2SCAN": 0.25, "r2SCAN_in_the_large_cell": 0.25}}, {"reaction": "O_As(+1) + v_As(0) → O_As–v_As(+1)", "binding_eV": {"HSE06": 0.94, "r2SCAN": 0.92, "r2SCAN_in_the_large_cell": 0.93}}, {"reaction": "O_As(+1) + v_As(-1) → O_As–v_As(0)", "binding_eV": {"HSE06": 1.31, "r2SCAN": 1.34, "r2SCAN_in_the_large_cell": 1.36}}, {"reaction": "O_As(0) + v_As(-1) → O_As–v_As(-1)", "binding_eV": {"HSE06": 1.2, "r2SCAN": 1.24, "r2SCAN_in_the_large_cell": 1.25}}], "by_fermi_level_in_HSE06": [{"fermi_level": "the valence band's top", "reaction": "O_As(+1) + v_As(+3) + 2 e⁻ → O_As–v_As(+2)", "binding_eV": {"HSE06": -0.36}}, {"fermi_level": "mid-gap", "reaction": "O_As(+1) + v_As(+1) + 2 e⁻ → O_As–v_As(0)", "binding_eV": {"HSE06": 0.82}}, {"fermi_level": "the conduction band's bottom", "reaction": "O_As(-1) + v_As(-1) → O_As–v_As(-1) + e⁻", "doubt": "Undecided, since in HSE06 it would move by +0.3 eV with the rearranged states that aren't counted.", "binding_eV": {"HSE06": 0.54}}], "between_neutral_defects_in_HSE06": {"binding_eV": {"HSE06": 1.52}, "with_their_carriers_in_the_crystal": []}}, "stable_charges_in_HSE06": [2, 1, 0, -1], "charge_transition_levels": [{"transition": "(+2/+1)", "above_valence_band_eV": {"HSE06": 0.75, "r2SCAN": 0.47, "r2SCAN_in_the_large_cell": 0.45}, "below_conduction_band_in_HSE06_eV": 1.34}, {"transition": "(+1/0)", "above_valence_band_eV": {"HSE06": 0.84, "r2SCAN": 0.69, "r2SCAN_in_the_large_cell": 0.66}, "below_conduction_band_in_HSE06_eV": 1.25}, {"transition": "(0/-1)", "above_valence_band_eV": {"HSE06": 1.54, "r2SCAN": 1.27, "r2SCAN_in_the_large_cell": 1.26}, "below_conduction_band_in_HSE06_eV": 0.55}], "levels_at_or_just_beyond_an_edge_in_HSE06": [{"transition": "(+4/+2)", "above_valence_band_eV": {"HSE06": -0.09, "r2SCAN": -0.32, "r2SCAN_in_the_large_cell": -0.33}, "below_conduction_band_in_HSE06_eV": 2.18}, {"transition": "(-1/-2)", "above_valence_band_eV": {"HSE06": 2.19, "r2SCAN": 2.03, "r2SCAN_in_the_large_cell": 2.03}, "below_conduction_band_in_HSE06_eV": -0.1}], "parts_alone": {"O_As": {"stable_charges_in_HSE06": [1, 0, -1], "charge_transition_levels": [{"transition": "(+1/0)", "above_valence_band_eV": {"HSE06": 1.42, "r2SCAN": 1.16, "r2SCAN_in_the_large_cell": 1.15}, "below_conduction_band_in_HSE06_eV": 0.67}, {"transition": "(0/-1)", "above_valence_band_eV": {"HSE06": 1.43, "r2SCAN": 1.27, "r2SCAN_in_the_large_cell": 1.27}, "below_conduction_band_in_HSE06_eV": 0.66}]}, "v_As": {"stable_charges_in_HSE06": [3, 1, -1], "charge_transition_levels": [{"transition": "(+3/+1)", "above_valence_band_eV": {"HSE06": 0.33, "r2SCAN": 0.07, "r2SCAN_in_the_large_cell": 0.08}, "below_conduction_band_in_HSE06_eV": 1.76}, {"transition": "(+1/-1)", "above_valence_band_eV": {"HSE06": 1.29, "r2SCAN": 1.13, "r2SCAN_in_the_large_cell": 1.11}, "below_conduction_band_in_HSE06_eV": 0.8}], "levels_of_metastable_charges_between": [{"transition": "(+3/+2)", "above_valence_band_eV": {"HSE06": 0.46, "r2SCAN": 0.13, "r2SCAN_in_the_large_cell": 0.14}, "below_conduction_band_in_HSE06_eV": 1.63}, {"transition": "(+2/+1)", "above_valence_band_eV": {"HSE06": 0.2, "r2SCAN": 0.01, "r2SCAN_in_the_large_cell": 0.01}, "below_conduction_band_in_HSE06_eV": 1.89}, {"transition": "(+1/0)", "above_valence_band_eV": {"HSE06": 1.38, "r2SCAN": 1.14, "r2SCAN_in_the_large_cell": 1.13}, "below_conduction_band_in_HSE06_eV": 0.72}, {"transition": "(0/-1)", "above_valence_band_eV": {"HSE06": 1.21, "r2SCAN": 1.11, "r2SCAN_in_the_large_cell": 1.09}, "below_conduction_band_in_HSE06_eV": 0.88}]}}, "states": [{"method": "HSE06, with r²SCAN's change to the finer mesh in its energy", "charge": 4, "stable_for_fermi_levels_eV": null, "net_spin_μB": 0, "structure": "One O lies 0.67 Å from a 4-fold site of As, with 3 Al at 1.82 to 1.95 Å. A 4-fold site of As is empty, 4.26 Å from the O.", "energy_eV": {"HSE06": 9150.506}, "of_which_Kumagai_Oba_correction_eV": 1.316}, {"method": "HSE06, with r²SCAN's change to the finer mesh in its energy", "charge": 3, "stable_for_fermi_levels_eV": null, "net_spin_μB": 1, "structure": "One Al lies between the sites, with 1 O at 1.88 Å, 2 As at 2.53 to 2.54 Å and 3 Al at 2.96 to 3.26 Å. One O lies 0.58 Å from a 4-fold site of As, with 3 Al at 1.88 to 1.91 Å. A 4-fold site of As is empty, 3.50 Å from the Al and 3.67 Å from the O. A 4-fold site of Al is empty, 1.21 Å from the Al and 2.49 Å from the O. The two empty sites are 2.46 Å apart. Those two atoms are 1.88 Å apart. Its largest moments, in μB, are 0.29 on Al and 0.23 on Al.", "energy_eV": {"HSE06": 9150.656}, "of_which_Kumagai_Oba_correction_eV": 0.645}, {"method": "HSE06, with r²SCAN's change to the finer mesh in its energy", "charge": 2, "stable_for_fermi_levels_eV": [0.0, 0.75], "net_spin_μB": 0, "structure": "One Al lies between the sites, with 2 As at 2.46 to 2.47 Å and 1 Al at 2.76 Å. One O lies 0.61 Å from a 4-fold site of As, with 3 Al at 1.91 to 1.93 Å. A 4-fold site of As is empty, 1.90 Å from the Al and 4.54 Å from the O. A 4-fold site of Al is empty, 1.16 Å from the Al and 3.07 Å from the O. The two empty sites are 2.46 Å apart. Those two atoms are 4.17 Å apart.", "energy_eV": {"HSE06": 9150.329}, "of_which_Kumagai_Oba_correction_eV": 0.226, "nearest_atoms": ["Al -0.69 0.69 0.99", "O 1.89 -1.89 -1.03", "Al 2.83 -0.50 -1.92", "Al 0.50 -2.84 -1.92", "Al 2.82 -2.82 0.39", "As -1.32 -1.42 2.09", "As 1.42 1.32 2.09", "Al -2.64 2.64 0.80", "Al 0.36 2.94 -2.33", "Al -2.95 -0.37 -2.34"], "next_state_found": {"method": "HSE06", "higher_by_eV": {"HSE06": 0.37}, "net_spin_μB": 0, "structure": "One Al lies between the sites, with 1 O at 1.91 Å, 3 Al at 2.60 to 3.18 Å and 2 As at 2.62 Å. One O lies 0.77 Å from a 4-fold site of As, with 3 Al at 1.87 to 1.91 Å. A 4-fold site of As is empty, 3.62 Å from the Al and 3.60 Å from the O. A 4-fold site of Al is empty, 1.38 Å from the Al and 2.55 Å from the O. The two empty sites are 2.46 Å apart. Those two atoms are 1.91 Å apart."}}, {"method": "HSE06, with r²SCAN's change to the finer mesh in its energy", "charge": 1, "stable_for_fermi_levels_eV": [0.75, 0.84], "net_spin_μB": 1, "structure": "One Al lies between the sites, with 2 As at 2.52 to 2.60 Å and 2 Al at 2.76 to 3.15 Å. One O lies 0.63 Å from a 4-fold site of As, with 3 Al at 1.90 to 1.92 Å. A 4-fold site of As is empty, 1.56 Å from the Al and 4.55 Å from the O. A 4-fold site of Al is empty, 1.20 Å from the Al and 3.09 Å from the O. The two empty sites are 2.46 Å apart. Those two atoms are 4.09 Å apart. Its largest moments, in μB, are 0.30 on Al, 0.17 on Al and 0.17 on Al.", "energy_eV": {"HSE06": 9151.075}, "of_which_Kumagai_Oba_correction_eV": 0.003, "nearest_atoms": ["Al -0.64 0.81 0.72", "O 1.88 -1.94 -0.95", "Al 0.48 -2.86 -1.84", "Al 2.80 -0.53 -1.86", "Al 2.80 -2.85 0.46", "As -1.30 -1.33 2.05", "Al 0.09 2.48 -1.84", "As 1.37 1.32 2.15", "Al -2.69 2.64 0.98", "Al -2.86 -0.33 -2.18"], "next_state_found": {"method": "HSE06", "higher_by_eV": {"HSE06": 0.39}, "net_spin_μB": 1, "structure": "One O lies 0.57 Å from a 4-fold site of As, with 3 Al at 1.87 to 1.91 Å. One Al lies between the sites, with 1 O at 1.87 Å, 2 As at 2.52 Å and 1 Al at 2.96 Å. A 4-fold site of As is empty, 3.68 Å from the O and 3.48 Å from the Al. A 4-fold site of Al is empty, 2.48 Å from the O and 1.19 Å from the Al. The two empty sites are 2.46 Å apart. Those two atoms are 1.87 Å apart. Its largest moments, in μB, are 0.28 on Al and 0.25 on Al."}}, {"method": "HSE06, with r²SCAN's change to the finer mesh in its energy", "charge": 0, "stable_for_fermi_levels_eV": [0.84, 1.54], "net_spin_μB": 0, "structure": "One Al lies between the sites, with 2 As at 2.56 Å and 3 Al at 2.59 to 3.26 Å. One O lies 0.65 Å from a 4-fold site of As, with 3 Al at 1.91 Å. A 4-fold site of As is empty, 1.58 Å from the Al and 4.56 Å from the O. A 4-fold site of Al is empty, 1.33 Å from the Al and 3.11 Å from the O. The two empty sites are 2.46 Å apart. Those two atoms are 4.26 Å apart.", "energy_eV": {"HSE06": 9151.913}, "of_which_Kumagai_Oba_correction_eV": 0, "nearest_atoms": ["Al 0.80 -0.80 0.80", "O -0.99 1.94 -1.94", "Al 0.42 2.84 -2.84", "Al -1.90 0.52 -2.85", "Al -1.90 2.85 -0.52", "Al -1.97 -2.33 0.04", "Al -1.97 -0.04 2.33", "As 2.08 1.37 1.29", "As 2.08 -1.29 -1.37", "Al 1.06 -2.62 2.62"], "next_state_found": {"method": "HSE06, with r²SCAN's change to the finer mesh in its energy", "higher_by_eV": {"HSE06": 0.08}, "net_spin_μB": 0, "structure": "One O lies 0.75 Å from a 4-fold site of As, with 3 Al at 1.86 to 1.89 Å. One Al lies between the sites, with 1 O at 1.89 Å, 3 Al at 2.59 to 3.19 Å and 2 As at 2.61 Å. A 4-fold site of As is empty, 3.60 Å from the O and 3.62 Å from the Al. A 4-fold site of Al is empty, 2.54 Å from the O and 1.38 Å from the Al. The two empty sites are 2.46 Å apart. Those two atoms are 1.89 Å apart."}}, {"method": "HSE06, with r²SCAN's change to the finer mesh in its energy", "charge": -1, "stable_for_fermi_levels_eV": [1.54, 2.09], "net_spin_μB": 1, "structure": "One Al lies between the sites, with 3 Al at 2.57 to 2.80 Å and 2 As at 2.77 Å. One O lies 0.65 Å from a 4-fold site of As, with 3 Al at 1.90 to 1.92 Å. A 4-fold site of As is empty, 1.09 Å from the Al and 4.56 Å from the O. A 4-fold site of Al is empty, 1.48 Å from the Al and 3.11 Å from the O. The two empty sites are 2.46 Å apart. Those two atoms are 4.13 Å apart. Its largest moments, in μB, are 0.21 on Al, 0.21 on Al and 0.17 on Al.", "energy_eV": {"HSE06": 9153.455}, "of_which_Kumagai_Oba_correction_eV": 0.216, "nearest_atoms": ["Al 0.42 -0.83 0.83", "O -0.87 1.95 -1.95", "Al 0.55 2.85 -2.84", "Al -1.76 0.52 -2.85", "Al -1.76 2.85 -0.52", "Al -1.68 0.14 2.40", "Al -1.68 -2.40 -0.14", "As 2.12 1.32 1.26", "As 2.12 -1.26 -1.32", "Al 1.09 -2.58 2.58"], "next_state_found": {"method": "HSE06, with r²SCAN's change to the finer mesh in its energy", "higher_by_eV": {"HSE06": 0.2}, "net_spin_μB": 1, "structure": "One Al lies between the sites, with 2 As at 2.54 to 2.63 Å and 2 Al at 2.64 to 2.82 Å. One O lies 0.65 Å from a 4-fold site of As, with 3 Al at 1.90 to 1.91 Å. A 4-fold site of As is empty, 1.55 Å from the Al and 4.56 Å from the O. A 4-fold site of Al is empty, 1.20 Å from the Al and 3.11 Å from the O. The two empty sites are 2.46 Å apart. Those two atoms are 4.09 Å apart. Its largest moments, in μB, are 0.22 on Al, 0.21 on Al and 0.12 on Al."}}, {"method": "HSE06, with r²SCAN's change to the finer mesh in its energy", "charge": -2, "stable_for_fermi_levels_eV": null, "net_spin_μB": 0, "structure": "One O lies 0.65 Å from a 4-fold site of As, with 3 Al at 1.89 to 1.92 Å. A 4-fold site of As is empty, 4.57 Å from the O. Of the host's other atoms, these have drawn together: Al–Al from 4.01 to 2.71 Å, Al–Al from 4.01 to 2.64 Å and Al–Al from 4.01 to 2.76 Å.", "energy_eV": {"HSE06": 9155.641}, "of_which_Kumagai_Oba_correction_eV": 0.635}], "search": {"charges_tried": [-4, -3, -2, -1, 0, 1, 2, 3, 4, 5, 6], "r2SCAN_relaxations_in_the_small_cell": 583, "r2SCAN_relaxations_in_the_main_cell": 110, "HSE06_relaxations": 39}, "host_crystal": {"lattice": "relaxed in r²SCAN", "primitive_cell_Å": ["2.8390 -2.8390 0.0000", "-2.8390 0.0000 -2.8389", "2.8390 2.8390 0.0000"], "atoms_Å": ["Al 0.0000 0.0000 0.0000", "As 1.4195 -1.4195 -1.4195"], "static_permittivity_in_r2SCAN_xx_yy_zz": [10.2, 10.2, 10.2], "supercells": {"small": {"atoms": 64, "nearest_image_Å": 11.4}, "main": {"atoms": 216, "nearest_image_Å": 17.0, "matrix": [[-3, -6, -3], [-3, 0, 3], [-3, 0, -3]], "k_point": [0.23, -0.23, -0.25]}, "large": {"atoms": 512, "nearest_image_Å": 22.7}}}, "notes_on_the_results": {"notes_with_values_in_HSE06_unless_they_name_another_method": ["O_As–v_As(+2) has more of the host's atoms off their sites than at +4, so its further carriers may be held by the rearranged host as much as by the defect.", "O_As–v_As(+1) has more of the host's atoms off their sites than at +4, so its further carriers may be held by the rearranged host as much as by the defect.", "O_As–v_As(0) has more of the host's atoms off their sites than at +4, so its further carriers may be held by the rearranged host as much as by the defect.", "O_As–v_As(-1) has more of the host's atoms off their sites than at +4, so its further carriers may be held by the rearranged host as much as by the defect.", "O_As–v_As(-2) is metastable: in r²SCAN the same atoms are 0.42 eV lower as another defect, which isn't counted and wasn't itself searched. There: One Al lies 0.72 Å from a 4-fold site of As, with 3 Al at 2.53 to 2.57 Å and 2 As at 3.07 to 3.08 Å. One O lies 0.63 Å from a 4-fold site of As, with 3 Al at 1.91 to 1.92 Å. A 4-fold site of Al is empty, 1.78 Å from the Al and 3.09 Å from the O. Those two atoms are 4.17 Å apart.", "O_As–v_As(-2) is metastable: in HSE06 the same atoms are 0.40 eV lower as another defect, which isn't counted and wasn't itself searched. There: One Al lies 0.74 Å from a 4-fold site of As, with 3 Al at 2.52 to 2.57 Å and 2 As at 3.04 to 3.05 Å. One O lies 0.64 Å from a 4-fold site of As, with 3 Al at 1.91 to 1.92 Å. A 4-fold site of Al is empty, 1.76 Å from the Al and 3.10 Å from the O. Those two atoms are 4.18 Å apart.", "In HSE06, for Fermi levels from 1.78 to 2.09 eV, the atoms of O_As–v_As are lowest at the charge -2, by up to 0.31 eV, with an atom on or near another's site. That is taken as another defect and isn't counted, so the charges that are given as stable there are only metastable. There: One Al lies 0.74 Å from a 4-fold site of As, with 3 Al at 2.52 to 2.57 Å and 2 As at 3.04 to 3.05 Å. One O lies 0.64 Å from a 4-fold site of As, with 3 Al at 1.91 to 1.92 Å. A 4-fold site of Al is empty, 1.76 Å from the Al and 3.10 Å from the O. Those two atoms are 4.18 Å apart."]}, "run_times": ["search of many r²SCAN relaxations, four at a time, in the small cell, 16 runs (63 to 64 atoms): 961 to 2,429 s each on 16 vCPUs (AMD EPYC).", "r²SCAN relaxation, in the main cell, 112 runs: 5 to 17 s each on one H100.", "HSE06 band edges, in the primitive cell (2 atoms): 7 s on 32 vCPUs (AMD EPYC).", "r²SCAN band edges, in the primitive cell, 2 runs (2 atoms): 5 to 24 s each on 32 vCPUs (AMD EPYC).", "HSE06 relaxation, in the main cell, 40 runs: 11 to 65 s each on one H100.", "r²SCAN single point, in the main cell on 2×2×2 k-points, 37 runs: 8 to 18 s each on one H100.", "r²SCAN single point, in the main cell, 15 runs: 4 to 7 s each on one H100.", "r²SCAN relaxation, in the large cell, 7 runs: 11 to 35 s each on one H100."]}